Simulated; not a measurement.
{"formula": "BaLa2Se4", "space_group": "Pnma", "property": "refractive index and optical absorption", "method": {"name": "r²SCAN+rVV10 by independent particles, moved to HSE06's gap, without excitons, local fields, phonons or spin–orbit coupling", "program": "dft", "known_error": "In our tests on 54 crystals with direct gaps over 1.2 eV, it missed the refractive index measured below the gap by 3% on average, while Abbe numbers were about a quarter too high, and absorption near the edge was often only half the measured."}, "notes": ["r²SCAN+rVV10 misplaces the f levels of La, so the transitions from or to them are unreliable.", "The onsets share the error of HSE06's gap. In our tests on 150 semiconductors to which it gave 1 to 4 eV, HSE06 missed the measured gap by 0.3 eV on average, and was up to about 1 eV too narrow in ionic ones.", "The remaining notes are on the crystal's structure and ground state.", "The gap in r²SCAN+rVV10 is typically 20 to 30% too narrow, by our tests."], "caution": "Some of these results are doubtful; see the notes after them.", "structure": {"cell": {"a": 12.42, "b": 4.46, "c": 15.631}, "sites": [["Ba", "4c", 0.2361, 0.25, 0.1573], ["La", "4c", 0.3947, 0.25, 0.4002], ["La", "4c", 0.4378, 0.25, 0.8908], ["Se", "4c", -0.0038, 0.25, 0.2814], ["Se", "4c", 0.1521, 0.25, 0.5095], ["Se", "4c", 0.2254, 0.25, 0.811], ["Se", "4c", 0.4396, 0.25, 0.5867]], "relaxed_in": "r²SCAN+rVV10", "starting_structure": "a calculated one from the Alexandria database"}, "values": {"refractive_index_at_long_wavelengths": 2.51, "electronic_permittivity": 6.3, "refractive_index_at_589_nm": 2.71, "refractive_index_at_589_nm_by_polarisation": {"along a": 2.72, "along b": 2.71, "along c": 2.71}, "birefringence_at_long_wavelengths": 0.008, "birefringence_at_589_nm": 0.003, "abbe_number": null, "onset_of_direct_absorption_at_1_per_μm_eV": 2.8, "onset_above_band_gap_eV": 0.59, "onset_of_direct_absorption_at_10_per_μm_eV": 3.26, "direct_absorption_at_589_nm_per_μm": 0, "efficiency_of_an_ideal_solar_cell_0.5_μm_thick_by_direct_absorption_percent": 6.7}, "ground_state": {"method": "r²SCAN+rVV10", "program": "dft", "energy_above_hull_meV_per_atom": 6, "magnetic_order": "none"}, "notes_on_the_results": {"notes": ["Every transition is moved up by 0.39 eV, which makes the least direct gap 2.21 eV, as in HSE06. That is also its band gap.", "The transition across r²SCAN+rVV10's least direct gap, at Γ, is forbidden or nearly so: its Kane energy 2|p|²/m is under 0.01 eV. The first transition at that point whose mean Kane energy is 1 eV or more lies 0.85 eV higher.", "Direct absorption that is under 1 per μm, but can still matter in a thick piece, begins at the least direct gap of 2.21 eV.", "Some polarisation reaches 1 per μm at 2.72 eV, and at 2.90 eV all of them do, a spread of 0.18 eV. By axis, it is first reached at 2.72 eV along a, 2.90 eV along b and 2.82 eV along c.", "Up to 9 eV, the mean ε₂, smoothed by 0.1 eV, has peaks of 8.4 at 4.3 eV and 9.4 at 6.4 eV.", "The mean index rises by 0.2031 from 656 to 486 nm, for an Abbe number of 8.4, which doesn't count, since the crystal absorbs at or near those wavelengths.", "Sunlight (AM1.5G) offers 10.4 mA/cm² above the band gap of 2.21 eV, of which a film 500 nm thick on a mirror, with no reflection at its front, absorbs 3.8. With only the radiative loss of a perfect absorber with that gap, a film's efficiency would be 6.7%.", "Spin–orbit coupling, which is left out, narrows the band gap by 0.08 eV, and may move the onsets by as much.", "The remaining notes are on the crystal's structure and ground state.", "The crystal lies 6 meV per atom above another structure of this formula, one from the Materials Project in space group I-42d."]}, "run_times": {"this_property": ["HSE06 single point with band energies (28 atoms, 10 k-points, bands at 6 k-points): 66 s on 32 vCPUs (Intel Xeon).", "r²SCAN+rVV10 single point with independent-particle optics (28 atoms, 20 k-points, 10-point k-mesh for the optics, 458 bands, k·p interpolation between the k-points): 9.7 min on 4 vCPUs (Intel Xeon).", "r²SCAN+rVV10 single point with independent-particle optics (28 atoms, 20 k-points, 1 k-point for the optics, 169 empty bands): 25 s on 16 vCPUs (AMD EPYC).", "Together these used 81 vCPU-minutes."]}}